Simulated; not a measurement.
{"material": "amorphous Si₆₅N₃₅ at 2.564 g/cm³", "nominal_atomic_percent": {"N": 35.0, "Si": 65.0}, "how_its_cells_were_made": "Learned potentials (NEPs) cooled 6 melts of about 99 atoms (starting temperature 3300 to 3500 K) at 5.8 to 24 K/ps, at the stated density. Of several coolings of each, the amorphous one of lowest energy was annealed by the learned potential PET-MAD. The amorphous ones were 6 from NEP89. VASP, in r²SCAN+rVV10 without spin, then relaxed each glass's atoms at 0 K. Springs hindered gas molecules from forming while it was hot. The density is an input. So fast a quench leaves far more dangling bonds than a real film has, and the composition may really crystallise or unmix.", "cell": "Number 6 of 6. One cell's values scatter about the glass's.", "atoms_in_the_cell": {"N": 34, "Si": 64}, "structure": {"method": "A learned potential's quench, last relaxed in r²SCAN+rVV10 by our DFT code.", "cubic_cell_side_angstrom": 11.377, "positions_angstrom": {"N": [[6.54, 10.94, 5.51], [4.26, 6.38, 9.85], [11.32, 8.75, 1.05], [3.19, 3.62, 10.33], [1.48, 11.06, 4.18], [3.17, 1.1, 8.87], [2.7, 4.14, 6.04], [0.65, 3.56, 8.12], [0.0, 3.64, 5.54], [4.72, 1.44, 6.51], [2.19, 7.74, 2.61], [1.13, 5.8, 4.34], [4.28, 0.65, 3.71], [9.76, 5.98, 5.14], [1.65, 8.32, 8.31], [3.19, 10.34, 6.93], [2.49, 10.23, 1.76], [1.84, 1.49, 6.43], [11.19, 11.11, 6.92], [1.62, 5.79, 9.54], [2.23, 8.12, 11.09], [7.53, 10.21, 2.11], [3.81, 9.38, 4.16], [4.35, 8.81, 9.25], [1.76, 8.19, 5.51], [10.58, 8.44, 6.48], [6.63, 2.16, 4.66], [5.55, 4.25, 6.95], [11.0, 8.07, 3.75], [10.94, 7.56, 10.0], [0.45, 6.1, 7.01], [5.52, 2.42, 9.06], [11.02, 1.26, 4.49], [10.3, 10.71, 2.66]], "Si": [[6.98, 4.58, 10.95], [7.11, 2.58, 9.77], [10.29, 2.82, 4.44], [1.35, 3.15, 6.55], [8.28, 1.97, 1.77], [5.74, 2.56, 7.38], [8.03, 8.59, 2.6], [4.74, 0.8, 0.41], [8.65, 11.31, 2.89], [4.68, 7.23, 6.42], [7.17, 4.97, 7.23], [6.63, 5.25, 3.34], [9.83, 9.99, 6.74], [3.91, 8.01, 3.05], [1.27, 7.47, 9.79], [11.3, 5.35, 5.51], [0.78, 7.83, 6.89], [7.15, 6.72, 1.51], [0.2, 0.34, 3.15], [3.91, 4.94, 7.05], [3.91, 7.88, 10.71], [1.67, 8.71, 1.27], [8.95, 5.33, 0.58], [2.59, 3.33, 2.47], [1.21, 7.49, 4.0], [0.73, 0.46, 5.6], [4.64, 6.15, 4.29], [9.95, 3.61, 1.96], [9.91, 6.12, 9.88], [0.35, 5.22, 8.49], [3.28, 8.98, 5.76], [6.44, 9.48, 6.49], [7.65, 8.18, 4.89], [5.32, 8.28, 1.13], [3.04, 10.74, 3.45], [8.18, 9.82, 8.41], [5.24, 7.34, 8.7], [8.0, 5.87, 5.19], [9.89, 7.74, 5.06], [2.02, 3.82, 0.23], [7.95, 0.78, 11.08], [6.61, 10.31, 0.61], [7.9, 8.54, 10.38], [11.19, 3.09, 11.32], [6.51, 2.9, 3.05], [3.28, 0.75, 7.17], [5.49, 0.86, 5.04], [2.56, 0.13, 0.56], [1.1, 1.71, 1.45], [10.26, 8.83, 10.98], [4.49, 1.91, 2.44], [3.23, 5.1, 9.33], [11.35, 0.33, 8.58], [8.23, 2.1, 5.49], [8.31, 11.16, 5.21], [10.8, 2.56, 8.89], [10.34, 8.98, 2.47], [8.35, 2.95, 7.71], [2.06, 11.31, 9.63], [7.45, 6.25, 9.3], [9.67, 10.93, 9.97], [2.59, 4.84, 4.4], [4.1, 2.12, 9.94], [2.94, 9.52, 8.5]]}}, "density": {"method": "It's an input.", "g_per_cm3": 2.56}, "pressure": {"method": "The static pressure at that density, in r²SCAN+rVV10 by our DFT code.", "known_error": "It was within 1.5 GPa of VASP's in 19 films. It depends on the quench, and isn't a prediction of a deposited film's stress.", "gpa": -2.6}, "thermal_conductivity": {"method": "Calculated by the harmonic theory of Allen and Feldman, in r²SCAN+rVV10 without spin, by our plane-wave PAW DFT code. That relaxed the cell's atoms again at its volume, to 0.003 eV/Å, and found its force constants by perturbation theory, at 500 eV and the k-point (¼, ¼, ¼). They were interpolated to 4×4×4 wavevectors. The long-ranged forces of the Born charges are left out in this cell, where the filled and empty levels at that k-point, which may be a defect's, lie within 0.5 eV, and the levels there are smeared by 0.05 eV. A mode's diffusivity sums its couplings to the others by the heat flux, and we gave that sum's delta function a Gaussian's standard deviation of 1.4 meV, which is four spacings of the lower half of the modes. The modes have Bose–Einstein statistics, and the structure is frozen at every temperature. Anharmonicity, the long free paths of sound waves, any electrons' heat and a film's interfaces are left out.", "known_error": "It failed its check, and can read far too low. For 17 films of silicon nitride, silicon and carbon at room temperature, it gave a median 0.7 of the measured value, and 0.4 to 1.0 for eight in ten. It told them apart no better than one constant does. Hydrogenated silicon came out at a third of the measured value, and a bulk diamond-like carbon at under a tenth. Three carbon films read 0.8 to 1.5 at room temperature, and 0.4 to 0.9 at 100 K.", "cautions": ["Some of these results are doubtful; see the notes after them."], "at_300_k_w_per_m_k": 0.845, "along_x_y_and_z_at_300_k_w_per_m_k": [0.746, 0.852, 0.936], "by_temperature_w_per_m_k": {"100 K": 0.421, "150 K": 0.603, "200 K": 0.719, "250 K": 0.794, "300 K": 0.845, "400 K": 0.905, "500 K": 0.938, "600 K": 0.957}, "notes_on_the_results": {"cautions": ["In this cell, halving or doubling the Gaussian changes the value at 100 K by 14%."]}}, "run_times": ["r²SCAN+rVV10 relaxation, perturbation theory and Allen–Feldman sums in our DFT code (98 atoms): 579 s on 16 vCPUs (AMD EPYC)."]}